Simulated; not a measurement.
{"formula": "C14H30O22S2Zn", "space_group": "P-1", "property": "orbital make-up of the electronic states", "method": {"name": "r²SCAN+rVV10, with Löwdin's projections of the states", "program": "our DFT code", "known_error": "In our tests on 61 crystals, our DFT code and VASP agreed within 0.05 eV on a centre and 1 point on a share nine times in ten, but another choice of orbitals often changes a share by 10 to 60% of itself, and typically moves a centre by 0.1 eV, or by 0.3 for an early metal's d and 0.7 for a metal's p."}, "notes": ["Our DFT code projects the states on free atoms' orbitals, made orthogonal by Löwdin's method, and our own script averages over energy, so counts and shares are approximate.", "A shell's centre is the mean energy of the middle 80% of its filled states, over all its element's atoms, and its marks are the means around their 10% and 90% points. Its count includes its share of the bonds, so a formally empty shell has one too.", "In our tests against measurement (in arXiv:1505.05245 and arXiv:2007.11150), r²SCAN put the d states of Zn and Cd 1.6 to 3.2 eV too high.", "Energies are from the valence-band top, and states are counted down to −12 eV, or −17 for Zn 3d. A shell may have gaps between its marks, so its centre is a mean and needn't be a level. Weight in a distant band can pull a mark far out, and the centre too.", "The shares of the highest filled and the lowest empty state are means over any states that are degenerate with them. Those within 0.3 eV can differ, since a flatter band nearby can outweigh that state.", "The rest of the states lies in shells that aren't named, such as most elements' outer s, or in no orbital, as between the atoms. Most metals' empty p shells aren't projected on, so their neighbours' counts and shares take in part of that weight.", "The remaining notes are on the crystal's structure and ground state.", "In a crystal of molecules, the gap in r²SCAN+rVV10 was typically 35 to 45% narrower than by G₀W₀ in our tests."], "caution": "Some of these results are doubtful; see the notes after them.", "structure": {"cell": {"a": 6.469, "b": 6.934, "c": 14.426, "alpha": 93.08, "beta": 97.36, "gamma": 102.87}, "sites": [["Zn", "1a", 0, 0, 0], ["H", "2i", 0.0948, 0.0955, 0.1921], ["H", "2i", 0.1003, 0.5225, 0.1317], ["H", "2i", 0.184, 0.7425, 0.2915], ["H", "2i", 0.2155, 0.2969, 0.9237], ["H", "2i", 0.2068, 0.8805, 0.6543], ["H", "2i", 0.2582, 0.3459, 0.0312], ["H", "2i", 0.2196, 0.7181, 0.0193], ["H", "2i", 0.2785, 0.0245, 0.1476], ["H", "2i", 0.3013, 0.8535, 0.9386], ["H", "2i", 0.3571, 0.3927, 0.5594], ["H", "2i", 0.3484, 0.6043, 0.1563], ["H", "2i", 0.42, 0.8719, 0.4404], ["H", "2i", 0.4084, 0.8274, 0.8042], ["H", "2i", 0.4193, 0.3359, 0.3391], ["H", "2i", 0.4103, 0.0544, 0.8192], ["C", "2i", 0.0565, 0.2612, 0.4756], ["C", "2i", 0.1014, 0.3337, 0.6431], ["C", "2i", 0.118, 0.7404, 0.3569], ["C", "2i", 0.1474, 0.2614, 0.3875], ["C", "2i", 0.1649, 0.8161, 0.5245], ["C", "2i", 0.1876, 0.3351, 0.5601], ["C", "2i", 0.2504, 0.8132, 0.4402], ["O", "2i", 0.0372, 0.2003, 0.3105], ["O", "2i", 0.1215, 0.007, 0.1428], ["O", "2i", 0.1451, 0.4269, 0.8225], ["O", "2i", 0.1776, 0.7992, 0.9698], ["O", "2i", 0.2533, 0.2401, 0.9822], ["O", "2i", 0.2336, 0.5456, 0.1052], ["O", "2i", 0.2953, 0.8953, 0.6029], ["O", "2i", 0.3556, 0.3318, 0.3985], ["O", "2i", 0.4063, 0.6154, 0.7348], ["O", "2i", 0.4146, 0.2773, 0.762], ["O", "2i", 0.4529, 0.9441, 0.8496], ["S", "2i", 0.2759, 0.4182, 0.7483]], "relaxed_in": "r²SCAN+rVV10", "starting_structure": "a measured one from the Crystallography Open Database"}, "values": {"filled_shells": {"Zn 3d": {"electrons_per_atom": 10.0, "centre_eV": -3.76, "lower_mark_eV": -5.4, "upper_mark_eV": -1.6}, "H 1s": {"electrons_per_atom": 0.4, "centre_eV": -7.02, "lower_mark_eV": -9.7, "upper_mark_eV": -3.8}, "C 2p": {"electrons_per_atom": 2.7, "centre_eV": -5.19, "lower_mark_eV": -10.2, "upper_mark_eV": -1.0}, "O 2p": {"electrons_per_atom": 4.9, "centre_eV": -4.18, "lower_mark_eV": -8.1, "upper_mark_eV": -1.5}, "S 3p": {"electrons_per_atom": 1.5, "centre_eV": -7.18, "lower_mark_eV": -10.6, "upper_mark_eV": -4.5}}, "shares_within_0.3_eV_of_the_valence_band_top_percent": {"C 2p": 67, "O 2p": 32, "the rest": 1}, "shares_within_0.3_eV_of_the_conduction_band_bottom_percent": {"C 2p": 78, "O 2p": 18, "the rest": 4}, "shares_of_the_highest_filled_state_percent": {"C 2p": 67, "O 2p": 32, "the rest": 1}, "shares_of_the_lowest_empty_state_percent": {"C 2p": 77, "O 2p": 19, "the rest": 4}}, "ground_state": {"method": "r²SCAN+rVV10", "program": "our DFT code", "energy_above_hull_meV_per_atom": 94, "magnetic_order": "none"}, "notes_on_the_results": {"notes": ["What a shell has below the lowest energy that is counted, as in the 2s bands of N, O and F, is left out, so its count can be short. That limit may run through a band here, so the marks and centres of C 2p and S 3p may depend on it.", "The remaining notes are on the crystal's structure and ground state.", "Its volume ends 7% smaller than in the measured structure from which it began. The calculation leaves out thermal and zero-point expansion."]}, "run_times": {"this_property": ["Our DFT code, r²SCAN+rVV10 single point with density of states (69 atoms, 48 k-points, 324-point k-mesh for the density of states): 3.9 min on 16 vCPUs (Intel Xeon)."]}}